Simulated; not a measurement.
{"formula": "C11H17N5S2", "space_group": "P-1", "property": "electric field gradients and quadrupole couplings", "method": {"name": "r²SCAN+rVV10", "program": "dft", "known_error": "In our tests on 74 crystals, 83 quadrupole couplings of various elements lay typically 10% from the measured ones, and within 25% four times in five, though small ones can be far off."}, "notes": ["The gradients are for atoms at rest. Vzz is the tensor's principal value of largest size. A coupling is the size of eQVzz/h, for the isotope's tabulated quadrupole moment Q (Stone, IAEA, INDC(NDS)-0833, 2021). A site's number counts its element's sites in the structure's order.", "Our tests had no ²H, and no ¹⁴N in a molecule. Where water or a CH₃, NH₃ or NH₄ group turns, a measured coupling is an average, and can be far smaller.", "The remaining notes are on the crystal's structure and ground state.", "In a crystal of molecules, the gap in r²SCAN+rVV10 was typically 35 to 45% narrower than by G₀W₀ in our tests."], "caution": "Some of these results are doubtful; see the notes after them.", "structure": {"cell": {"a": 7.833, "b": 8.142, "c": 11.668, "alpha": 86.84, "beta": 77.69, "gamma": 65.51}, "sites": [["C", "2i", 0.1149, 0.1334, 0.1319], ["C", "2i", 0.1225, 0.5034, 0.1888], ["C", "2i", 0.125, 0.2815, 0.0493], ["C", "2i", 0.1547, 0.6752, 0.18], ["C", "2i", 0.2172, 0.9095, 0.4066], ["C", "2i", 0.2456, 0.4611, 0.5159], ["C", "2i", 0.2551, 0.2751, 0.5288], ["C", "2i", 0.288, 0.0016, 0.588], ["C", "2i", 0.2981, 0.1595, 0.6216], ["C", "2i", 0.3644, 0.7816, 0.7307], ["C", "2i", 0.3668, 0.6082, 0.7628], ["H", "2i", 0.0298, 0.4643, 0.8031], ["H", "2i", -0.02, 0.38, 0.0458], ["H", "2i", 0.0511, 0.1875, 0.222], ["H", "2i", 0.026, 0.0743, 0.1055], ["H", "2i", 0.0691, 0.7623, 0.2576], ["H", "2i", 0.1097, 0.7484, 0.1028], ["H", "2i", 0.191, 0.8063, 0.461], ["H", "2i", 0.1209, 0.5586, 0.5755], ["H", "2i", 0.1645, 0.4293, 0.2669], ["H", "2i", 0.096, 0.985, 0.3658], ["H", "2i", 0.1984, 0.2262, 0.9604], ["H", "2i", 0.2348, 0.5033, 0.4264], ["H", "2i", 0.2569, 0.0254, 0.1302], ["H", "2i", 0.3047, 0.648, 0.174], ["H", "2i", 0.3296, 0.1878, 0.7017], ["H", "2i", 0.3464, 0.846, 0.3384], ["H", "2i", 0.3731, 0.4676, 0.535], ["N", "2i", 0.2203, 0.1963, 0.4433], ["N", "2i", 0.2239, 0.3837, 0.0836], ["N", "2i", 0.2388, 0.0333, 0.4803], ["N", "2i", 0.309, 0.8396, 0.6342], ["N", "2i", 0.3627, 0.4696, 0.7859], ["S", "2i", 0.4229, 0.8968, 0.8298], ["S", "2i", 0.4589, 0.2992, 0.0476]], "relaxed_in": "r²SCAN+rVV10", "starting_structure": "a measured one from the Crystallography Open Database"}, "values": {"sites": {"C1": {"Vzz_1e21_V_per_m2": 0.51, "asymmetry": 0.39}, "C2": {"Vzz_1e21_V_per_m2": 3.1, "asymmetry": 0.2}, "C3": {"Vzz_1e21_V_per_m2": 3.11, "asymmetry": 0.32}, "C4": {"Vzz_1e21_V_per_m2": 0.76, "asymmetry": 0.56}, "C5": {"Vzz_1e21_V_per_m2": 3.54, "asymmetry": 0.1}, "C6": {"Vzz_1e21_V_per_m2": 0.85, "asymmetry": 0.02}, "C7": {"Vzz_1e21_V_per_m2": 1.81, "asymmetry": 0.97}, "C8": {"Vzz_1e21_V_per_m2": 1.29, "asymmetry": 0.92}, "C9": {"Vzz_1e21_V_per_m2": 1.24, "asymmetry": 0.73}, "C10": {"Vzz_1e21_V_per_m2": -0.91, "asymmetry": 0.29}, "C11": {"Vzz_1e21_V_per_m2": -3.47, "asymmetry": 0.05}, "H1": {"Vzz_1e21_V_per_m2": 2.64, "asymmetry": 0.07, "isotope": "2H", "quadrupole_coupling_size_MHz": 0.182, "highest_NQR_line_MHz": 0.14}, "H2": {"Vzz_1e21_V_per_m2": 2.62, "asymmetry": 0.07, "isotope": "2H", "quadrupole_coupling_size_MHz": 0.181, "highest_NQR_line_MHz": 0.139}, "H3": {"Vzz_1e21_V_per_m2": 2.78, "asymmetry": 0.04, "isotope": "2H", "quadrupole_coupling_size_MHz": 0.192, "highest_NQR_line_MHz": 0.146}, "H4": {"Vzz_1e21_V_per_m2": 2.8, "asymmetry": 0.02, "isotope": "2H", "quadrupole_coupling_size_MHz": 0.193, "highest_NQR_line_MHz": 0.146}, "H5": {"Vzz_1e21_V_per_m2": 2.82, "asymmetry": 0.03, "isotope": "2H", "quadrupole_coupling_size_MHz": 0.195, "highest_NQR_line_MHz": 0.148}, "H6": {"Vzz_1e21_V_per_m2": 2.82, "asymmetry": 0.03, "isotope": "2H", "quadrupole_coupling_size_MHz": 0.195, "highest_NQR_line_MHz": 0.148}, "H7": {"Vzz_1e21_V_per_m2": 2.78, "asymmetry": 0.07, "isotope": "2H", "quadrupole_coupling_size_MHz": 0.192, "highest_NQR_line_MHz": 0.147}, "H8": {"Vzz_1e21_V_per_m2": 2.74, "asymmetry": 0.04, "isotope": "2H", "quadrupole_coupling_size_MHz": 0.189, "highest_NQR_line_MHz": 0.144}, "H9": {"Vzz_1e21_V_per_m2": 2.57, "asymmetry": 0.05, "isotope": "2H", "quadrupole_coupling_size_MHz": 0.178, "highest_NQR_line_MHz": 0.136}, "H10": {"Vzz_1e21_V_per_m2": 2.79, "asymmetry": 0.07, "isotope": "2H", "quadrupole_coupling_size_MHz": 0.193, "highest_NQR_line_MHz": 0.148}, "H11": {"Vzz_1e21_V_per_m2": 2.7, "asymmetry": 0.06, "isotope": "2H", "quadrupole_coupling_size_MHz": 0.187, "highest_NQR_line_MHz": 0.143}, "H12": {"Vzz_1e21_V_per_m2": 2.83, "asymmetry": 0.04, "isotope": "2H", "quadrupole_coupling_size_MHz": 0.195, "highest_NQR_line_MHz": 0.148}, "H13": {"Vzz_1e21_V_per_m2": 2.78, "asymmetry": 0.03, "isotope": "2H", "quadrupole_coupling_size_MHz": 0.192, "highest_NQR_line_MHz": 0.145}, "H14": {"Vzz_1e21_V_per_m2": 2.77, "asymmetry": 0.03, "isotope": "2H", "quadrupole_coupling_size_MHz": 0.192, "highest_NQR_line_MHz": 0.145}, "H15": {"Vzz_1e21_V_per_m2": 2.98, "asymmetry": 0.07, "isotope": "2H", "quadrupole_coupling_size_MHz": 0.206, "highest_NQR_line_MHz": 0.158}, "H16": {"Vzz_1e21_V_per_m2": 2.71, "asymmetry": 0.07, "isotope": "2H", "quadrupole_coupling_size_MHz": 0.187, "highest_NQR_line_MHz": 0.144}, "H17": {"Vzz_1e21_V_per_m2": 2.83, "asymmetry": 0.03, "isotope": "2H", "quadrupole_coupling_size_MHz": 0.196, "highest_NQR_line_MHz": 0.148}, "N1": {"Vzz_1e21_V_per_m2": -8.7, "asymmetry": 0.69, "Vzz_axis": "at 69° to its shortest bond (to N)", "isotope": "14N", "quadrupole_coupling_size_MHz": 4.3, "highest_NQR_line_MHz": 3.96}, "N2": {"Vzz_1e21_V_per_m2": -10.2, "asymmetry": 0.29, "Vzz_axis": "at 78° to its shortest bond (to C)", "isotope": "14N", "quadrupole_coupling_size_MHz": 5.05, "highest_NQR_line_MHz": 4.16}, "N3": {"Vzz_1e21_V_per_m2": -6.6, "asymmetry": 0.38, "Vzz_axis": "at 89° to its shortest bond (to N)", "isotope": "14N", "quadrupole_coupling_size_MHz": 3.26, "highest_NQR_line_MHz": 2.75}, "N4": {"Vzz_1e21_V_per_m2": -9.08, "asymmetry": 0.04, "Vzz_axis": "at 62° to its shortest bond (to C)", "isotope": "14N", "quadrupole_coupling_size_MHz": 4.49, "highest_NQR_line_MHz": 3.41}, "N5": {"Vzz_1e21_V_per_m2": -8.1, "asymmetry": 0.04, "Vzz_axis": "towards a neighbouring C", "isotope": "14N", "quadrupole_coupling_size_MHz": 4.0, "highest_NQR_line_MHz": 3.04}, "S1": {"Vzz_1e21_V_per_m2": -18.3, "asymmetry": 0.89, "isotope": "33S", "quadrupole_coupling_size_MHz": 30.8, "highest_NQR_line_MHz": 17.3}, "S2": {"Vzz_1e21_V_per_m2": -33.2, "asymmetry": 0.57, "isotope": "33S", "quadrupole_coupling_size_MHz": 55.8, "highest_NQR_line_MHz": 29.3}}}, "ground_state": {"method": "r²SCAN+rVV10", "program": "dft", "energy_above_hull_meV_per_atom": 237, "magnetic_order": "none"}, "notes_on_the_results": {"notes": ["By Löwdin's projections, N1's p orbital along the axis of Vzz holds 1.54 electrons, and the two across it 1.12 each on average; N2's p orbital along the axis of Vzz holds 1.66 electrons, and the two across it 1.16 each on average; N4's p orbital along the axis of Vzz holds 1.60 electrons, and the two across it 1.16 each on average. These counts move charge from anions to cations, so they compare only between sites with like neighbours, and to about 0.03 electron. In our tests such counts followed large changes of a gradient, but not always those of about 10%.", "Where the asymmetry is near 1, Vzz's sign and axis say little."]}, "run_times": {"this_property": ["r²SCAN+rVV10 single point with electric field gradients (70 atoms, 75 k-points): 44 s on 16 vCPUs (Intel Xeon).", "r²SCAN+rVV10 single point (70 atoms, 75 k-points): 43 s on 16 vCPUs (AMD EPYC).", "Together these used 23 vCPU-minutes."]}}